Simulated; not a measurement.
{"title": "Dissociative adsorption, on bare Co(0001): Si₂H₆ dissociates at its bond to SiH₃", "sort": "dissociative adsorption", "process": "Steps of this sort occur in chemical vapour and atomic layer deposition. These molecules and this surface are one of many combinations that were calculated for comparison, and need not be a working process.", "equation": "Si₂H₆ → SiH₃* + SiH₃*", "notation": "A star marks what is bound to the surface. SiH₃ is silyl.", "surface": "bare Co(0001)", "molecules": ["Si₂H₆, disilane"], "series": [{"series": "on several surfaces: Si₂H₆ dissociates at its bond to SiH₃", "what_changes": "the surface", "here": "bare Co(0001)"}, {"series": "on bare Co(0001): SiH₃L dissociates at its bond to L", "what_changes": "the ligand L", "here": "SiH₃"}], "method": {"slab": "The slab was cut from the bulk crystal, with 4 atomic layers. The lowest 2 are held at the bulk's places. The cell has r²SCAN+rVV10's own lattice constants. For this record DFT relaxed all but the 32 held atoms of the slab's 64 (Co₆₄), in a periodic cell of 9.85 by 9.85 Å at 120° (0.84 nm²) that is 25 Å high.", "dft": "Plane-wave PAW DFT in our DFT code, with a cutoff of 510 eV (around which the plane waves fade out), a 3×3 mesh of k-points shifted from Γ by 0.5 and 0.5 of a step, Gaussian smearing of 0.2 eV and a dipole correction. Each gas is one molecule in a box, at the same cutoff. Structures were converged on r²SCAN+rVV10's own forces, to 0.03 eV/Å unless a doubt says otherwise, by our optimiser, in which a learned potential only chooses the next point. Each energy is then a single point with a search for lower electronic states, magnetic ones included. That search keeps the metal's magnetic order.", "search": "Paths were searched with the potential PET-OMat (PET-OMat-S 1.0, learned from PBE with spin), with D3(BJ) added. From 3 choices of reacting atoms it relaxed 240 poses with the bonds half made, tried to climb from 3 of them to saddles, and drove the bonds from 78 other starts, and found 4 paths, repeats included. The choices were of these sorts: over one Co atom; with the molecule's Si brought to a Co atom bonded to nine Co, and its Si to a Co atom bonded to nine Co; with only the ligand brought to a Co atom bonded to nine Co. A second learned potential made 67 further searches for saddles and relaxed 200 poses of the adsorbed gas. 2 of the lowest paths were then tried in DFT. A path, or another reaction altogether, may exist.", "zero_point_terms": "They are harmonic, from the vibrations of 9 atoms at and around the reacting bonds, with all the others held. Each is for r²SCAN+rVV10's own states, and needn't suit a method whose value is between others.", "warnings": "The optimiser's points go through the program's interface for dynamics, which can warn of a trajectory's energy whenever the search jumps to an unrelated structure. A real change of electronic state at a given structure shows against its single point, and is then listed as a doubt."}, "known_errors": ["This sort of step missed our check against measurements. Against 10 barriers from the gas to the dissociation of H₂, CH₄ and NH₃ on elemental metals, derived from experiments, r²SCAN+rVV10 was off by 0.34 eV on average (55% of their mean size), and too low in 9. Of 24 differences over 0.3 eV between those cases, r²SCAN+rVV10 had the right sign in 24, and was off by 0.26 eV (35%) on average. Most of the references are for a rigid face, where ours relaxes. That of H₂ on Ru is on the way in from the gas, where ours is a later saddle. No precursor was checked.", "In 97 random steps of this kind, searched with one potential, a second search with twice the tries found a path more than 0.1 eV lower, or one with no barrier, in 16, where barriers averaged 0.9 eV. Three slower ones hadn't ended, and neither search can find a mechanism that wasn't among its routes.", "On our structures, mostly of non-metals, VASP's single points repeated 133 of r²SCAN+rVV10's barriers to 0.008 eV on average (1% of their mean size), and 159 reaction energies to 0.012 eV (1%). A finer k-mesh moved such values by under 0.01 eV on average (under 1%), and by 0.17 eV at most.", "Energies are electronic ones, extrapolated to no smearing, with no zero-point, thermal or entropy terms and no spin–orbit coupling. They hold for this slab and coverage, and the slab's size wasn't varied for this case."], "doubts": ["Some of these results are doubtful; see the notes after them."], "reacting_bonds": {"where_the_product's_search_began": "with only the ligand brought to a Co atom bonded to nine Co", "bonds_to_break": ["Si65–Si69"], "pairs_that_the_search_drew_together": ["Si69–Co52"]}, "outcome": "No path for this step was found, so the barrier is unknown. One search ended thus: “It reacted in another way first.” The product is the lowest that a separate search with the potential found, relaxed by DFT.", "values": [{"quantity": "barrier", "definition": "No path was found.", "eV": null}, {"quantity": "adsorption energy", "definition": "The energy of the adsorbed complex less that of the reactants apart. It's negative where the gas binds. Only places near the reacting sites were searched. In that state Si65–Si69 is already 25% longer than in the gas, so the molecule is partly split, and a whole one may bind far less.", "eV": null, "withheld_because": ["In that adsorbed state the molecule has all but split, into two neighbouring SiH₃ groups on the metal, with Si–Si at about 2.9 Å."]}, {"quantity": "reaction energy", "definition": "The energy of the surface after the step less that of the reactants apart. It's negative where the step releases energy.", "eV": {"r²SCAN+rVV10": -3.43, "rev-vdW-DF2": -3.22, "RPBE": -1.84}, "zero_point_term_to_add_eV": {"r²SCAN+rVV10": -0.06}}], "states": {"about": "All of these are r²SCAN+rVV10's, unless a key names another method. An atom's number is its place in the cell, and a bonded neighbour is any atom within about 1.3 times the sum of the covalent radii, which at a saddle can be a mere contact. Energies count from the surface before the step, with any arriving gas far away. Stiff vibrations are the harmonic ones above 1300 cm⁻¹, of the atoms around the reacting bonds alone. Bader's charges are left out where their basins were doubtful, and on a slab with covalent bonds between like atoms, where their signs can mislead. Löwdin's are on another scale, and are too positive by the electrons that their orbitals miss, as their mean shows. Atoms' moments are Hirshfeld's. Where a molecule has no bound empty level, its LUMO is a state of its box. A d band's centre is taken from 10 eV below the Fermi level to 5 eV above. The dipole is the whole cell's, and is positive where its positive end is on top.", "in_order": [{"state": "the surface before the step", "is": "a minimum", "bonded_neighbours_Å": {"Co52": "9 Co at 2.39 to 2.46"}, "bader_charges_e": {"Co52": -0.02}, "loewdin_charges_e": {"Co52": 0.24, "mean of all atoms": 0.24}, "moments_muB": {"cell": 114.57, "Co52": 1.8}, "work_function_eV": 5.11, "d_band_centres_from_the_fermi_level_eV": {"Co52": -1.72}, "cell's_moment_by_method_muB": {"r²SCAN+rVV10": 114.6, "rev-vdW-DF2": 106.6, "RPBE": 107.5}, "dipole_e_Å": 0.02}, {"state": "the arriving gas", "is": "a molecule of Si₂H₆", "lengths_Å": {"Si65–Si69": 2.33}, "stiff_vibrations_per_cm": [2207, 2215, 2216, 2216, 2226, 2226], "bonded_neighbours_Å": {"Si65": "H66 1.48, H67 1.48, H68 1.48, Si69 2.33", "Si69": "H72 1.48, H70 1.48, H71 1.48, Si65 2.33"}, "loewdin_charges_e": {"Si65": 0.4, "Si69": 0.4, "mean of all atoms": 0.05}, "homo_lumo_gap_eV": {"r²SCAN+rVV10": 7.19}}, {"state": "the adsorbed complex", "is": "a minimum off the path, the lowest that was found with the gas whole, which may lie at another site", "energy_eV": -3.61, "lengths_Å": {"Si65–Si69": 2.91, "Si69–Co52": 2.22, "Si65–Co52": 2.22}, "stiff_vibrations_per_cm": [1535, 1545, 1546, 1552, 2195, 2206], "bonded_neighbours_Å": {"Co52": "Si69 2.22, Si65 2.22, 9 Co at 2.44 to 2.55", "Si65": "H68 1.48, H66 1.71, H67 1.71, Co52 2.22, Co51 2.26, Co63 2.26, Si69 2.91", "Si69": "H71 1.48, H70 1.70, H72 1.71, Co52 2.22, Co49 2.25, Co53 2.26, Si65 2.91"}, "bader_charges_e": {"Co52": -0.33, "Si65": 1.69, "Si69": 1.68, "sum over the atoms from the gas": -0.05}, "loewdin_charges_e": {"Co52": 0.28, "Si65": 0.05, "Si69": 0.04, "mean of all atoms": 0.21}, "moments_muB": {"cell": 113.73, "Co52": 1.28, "Si65": -0.05, "Si69": -0.04}, "work_function_eV": 4.41, "dipole_e_Å": 0.34, "other_bonds_since_the_reactants": "Co49–Si69, Co49–H72, Co51–Si65, Co51–H67, Co52–Si65, Co53–Si69, Co53–H70, Co63–Si65 and 1 more formed"}, {"state": "the surface after the step", "is": "a minimum", "energy_eV": -3.43, "lengths_Å": {"Si65–Si69": 4.22, "Si69–Co52": 2.25}, "stiff_vibrations_per_cm": [1496, 1500, 1506, 1510, 2200, 2206], "bonded_neighbours_Å": {"Co52": "H72 1.64, Si69 2.25, 9 Co at 2.41 to 2.59", "Si65": "H66 1.48, H67 1.66, H68 1.67, Co57 2.25, Co60 2.27, Co61 2.28", "Si69": "H70 1.48, H72 1.68, H71 1.68, Co52 2.25, Co51 2.25, Co56 2.26"}, "bader_charges_e": {"Co52": -0.05, "Si65": 1.71, "Si69": 1.69, "sum over the atoms from the gas": -0.15}, "loewdin_charges_e": {"Co52": 0.28, "Si65": 0.01, "Si69": 0.01, "mean of all atoms": 0.21}, "moments_muB": {"cell": 113.88, "Co52": 1.47, "Si65": -0.04, "Si69": -0.04}, "work_function_eV": 4.43, "cell's_moment_by_method_muB": {"r²SCAN+rVV10": 113.9, "rev-vdW-DF2": 103.8, "RPBE": 105.1}, "dipole_e_Å": 0.33, "other_bonds_since_the_reactants": "Co51–Si69, Co51–H71, Co52–H72, Co56–Si69, Co57–Si65, Co60–Si65, Co60–H67, Co61–Si65 and 1 more formed"}]}, "structures": {"about": "Positions in Å of the reacting groups and the atoms that hold them, with the vacuum along +z. The slab is periodic in its plane, so two bonded atoms may be printed a cell apart. The minima and saddles are r²SCAN+rVV10's.", "the surface before the step": "Co51 -1.24 4.98 11.99; Co52 -2.47 7.11 11.99; Co56 0.00 7.11 11.99; Co57 1.23 9.25 11.99; Co60 -7.39 7.11 11.99; Co61 -6.16 9.25 11.99", "the surface after the step": "Co51 -1.23 4.91 12.10; Co52 -2.52 7.15 12.08; Co56 0.01 7.14 12.05; Co57 1.19 9.25 11.99; Co60 2.46 7.05 12.08; Co61 3.74 9.28 12.08; Si65 2.38 8.56 13.76; H66 2.14 8.69 15.22; H67 2.69 6.93 13.70; H68 3.93 9.17 13.71; Si69 -1.24 6.41 13.78; H70 -1.03 6.54 15.25; H71 -1.50 4.75 13.71; H72 -2.80 7.02 13.69"}, "notes_on_the_results": {"doubts": ["One of the potential's lowest adsorbed complexes reacted as DFT relaxed it, by this step or another, so there may be a way with no barrier, or a deeper well before the saddle."]}, "run_times": ["search for the step's paths with the learned potential PET-OMat and D3(BJ), 2 runs (72 atoms): 2,617 to 4,166 s each on 16 vCPUs (AMD EPYC, Intel Xeon).", "first guesses at the step's saddles with the learned potential PET-OMat and D3(BJ), 2 runs (72 atoms): 120 to 143 s each on 16 vCPUs (AMD EPYC).", "searches for saddles and their ends with a learned potential, and not DFT, 4 runs (72 atoms): 2 to 222 s each on one shared H100.", "relaxations with a learned potential, and not DFT, 3 runs (72 atoms): 25 to 39 s each on one shared H100.", "checks of the proposed structures with the learned potential PET-OMat and D3(BJ), 3 runs (72 atoms): 13 to 43 s each on 8 vCPUs (AMD EPYC, Intel Xeon).", "r²SCAN+rVV10 relaxation in our DFT code, with the learned potential PET-OMat choosing the steps, 8 runs (64 to 72 atoms): 395 to 2,315 s each on 16 vCPUs (AMD EPYC, Intel Xeon).", "r²SCAN+rVV10 single point in our DFT code, with a search for lower electronic states, 8 runs (64 to 72 atoms): 312 to 758 s each on 16 vCPUs (AMD EPYC, AMD EPYC 9755, Intel Xeon, Intel Xeon 6975P-C).", "r²SCAN+rVV10 relaxation of a molecule in our DFT code, with the learned potential PET-MAD choosing the steps (8 atoms): 28 s on 8 vCPUs (AMD EPYC).", "r²SCAN+rVV10 single point of a molecule in our DFT code, with a search for lower electronic states (8 atoms): 34 s on 8 vCPUs (AMD EPYC).", "r²SCAN+rVV10 search for saddles and their ends in our DFT code, with the learned potential PET-OMat choosing the steps, 2 runs (72 atoms): 16,302 to 28,853 s each on 16 vCPUs (Intel Xeon).", "search for the lowest product with the learned potential PET-OMat and D3(BJ) (72 atoms): 210 s on 16 vCPUs (AMD EPYC).", "rev-vdW-DF2 single point of a molecule in our DFT code, with a search for lower electronic states (8 atoms): 33 s on 8 vCPUs (Intel Xeon).", "RPBE single point of a molecule in our DFT code, with a search for lower electronic states (8 atoms): 13 s on 8 vCPUs (AMD EPYC).", "rev-vdW-DF2 single point in our DFT code, with a search for lower electronic states, 4 runs (64 to 72 atoms): 156 to 303 s each on 16 vCPUs (AMD EPYC, AMD EPYC 9755).", "RPBE single point in our DFT code, with a search for lower electronic states, 4 runs (64 to 72 atoms): 207 to 487 s each on 16 vCPUs (AMD EPYC, Intel Xeon, Intel Xeon 6975P-C).", "r²SCAN+rVV10 force constants by finite differences in our DFT code, 4 runs (64 to 72 atoms): 663 to 6,287 s each on 16 vCPUs (AMD EPYC, Intel Xeon, Intel Xeon 6975P-C).", "r²SCAN+rVV10 force constants by finite differences in our DFT code (8 atoms): 283 s on 8 vCPUs (Intel Xeon)."]}